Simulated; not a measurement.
{"film": "amorphous In–Ga–Zn oxide (In:Ga:Zn = 1:1:2)", "defect": "none", "method": "Plane-wave PAW DFT in VASP 6.6.1, with the potentials In_d, Ga_d_GW, Zn, O and H, at 450 eV, in a periodic amorphous cell of about 72 metal atoms, made self-consistent at the one k-point (¼, ¼, ¼). Each run begins with a rough one in PBEsol, which in a charged cell gives a BRMIX warning, as it starts from neutral atoms. Every run is a single point at a structure that r²SCAN relaxed in our DFT code, in a cell that a learned potential had quenched. r²SCAN and LAK are meta-GGAs, and HSE06 is a screened hybrid. A quadrupole coupling, as NMR sees it, is C_Q = eQV_zz/h, where V_zz is the largest principal value in size of the electric field gradient at the nucleus, with the atoms at rest and no spin. η is that tensor's asymmetry, from 0 to 1, and near 1 the sign of C_Q means little. Q is 2.85783 for ²H, −25.58 for ¹⁷O, 772 for ¹¹⁵In, 107 for ⁷¹Ga and 122 for ⁶⁷Zn, in mb (Pyykkö, Mol. Phys. 116, 1328, 2018), the last good to 8%. The cores are frozen, so their polarisation is left out. Semicore r²SCAN frees the s and p shells under the metals' d shells, with their _sv_GW potentials at 520 eV. In, Ga and Zn count as bonded to O within 2.65, 2.35 and 2.5 Å, and to H within 2.45, 2.2 and 2.25, and H to O within 1.3.", "film's_making": "The film is modelled by 8 cubic, periodic and stoichiometric cells of 162 atoms, with no surface and no hydrogen of their own. A learned potential cooled each from a melt, at 30 K/ps from 1,900 to 700 K, at no pressure. Most compositions were cooled more slowly, but those like this one then tend to crystallise. r²SCAN relaxed the cells to zero pressure, though a cube keeps a shear stress of about 1 GPa, and aged them: it put a vacancy (neutral, and +2) or a proton at each O, or a hydride beside each metal atom, relaxed, undid that and relaxed again, and kept any form that was over 0.04 eV lower with no O–O or metal–metal bond. A wider search can still find lower ones. A sputtered or ALD film isn't made so, and its structure may differ.", "known_errors": "Against PySCF's r²SCAN with all electrons in 11 small molecules, the gradients at In, Ga and Zn were on average 10 to 12% too small with the usual potentials, and 2 to 4% with semicore ones, which free the next s and p shells. With either they were about 4% too small at O, and 3% too large at H. In four cells of amorphous InGaZnO₄, semicore potentials raised In's by 10%, Ga's by 9% and Zn's by 4%. No value here is corrected for that. In five defects' cells with the usual potentials, a cutoff of 600 eV or four k-points moved an element's in r²SCAN by under 1% on average. No larger cell was tried, and no second code has repeated a film.", "lab_check": "Against seven measured couplings of Zn, Ga and O in crystalline oxides and hydroxides, r²SCAN's median miss was 20%, which misses our bar of 15%, LAK's 20% and HSE06's 18%. r²SCAN's were 20 to 26% too small at three Ga, 43% at the one Zn, and up to 17% too large at three O. With semicore potentials, which we tried afterwards, its median miss was 18%. We found none at In or H, or in a film.", "series": "Quadrupole couplings: perfect cells of amorphous In–Ga–Zn oxide (In:Ga:Zn = 1:1:2)", "cell": {"name": "cell 4", "atoms": "In18 Ga18 Zn36 O90", "side_Å": 12.73, "film's_density_g/cm³": 5.67}, "¹¹⁵In": {"columns": "the atom (and its neighbours), its shortest and longest bonds in Å, C_Q in MHz in r²SCAN, LAK, HSE06 and semicore r²SCAN, and η in r²SCAN", "rows": ["0 (5 O) 2.04 2.29 -254 -252 -269 277 0.88", "1 (6 O) 2.11 2.37 -157 -155 -166 161 0.95", "2 (6 O) 2.07 2.33 197 196 208 212 0.82", "3 (6 O) 2.06 2.44 211 209 223 231 0.13", "4 (5 O) 2.08 2.35 -245 -244 -262 -274 0.54", "5 (5 O) 2.06 2.22 -266 -265 -282 -286 0.64", "6 (5 O) 2.09 2.16 296 292 313 330 0.21", "7 (4 O) 2.03 2.15 -246 -244 -263 -266 0.89", "8 (6 O) 2.05 2.33 -279 -277 -296 -297 0.48", "9 (4 O) 2.03 2.09 123 122 129 137 0.45", "10 (6 O) 2.06 2.29 165 164 171 167 0.29", "11 (5 O) 2.08 2.31 179 177 188 201 0.83", "12 (5 O) 2.04 2.30 322 317 341 363 0.80", "13 (6 O) 2.11 2.27 -171 -169 -182 -175 0.75", "14 (5 O) 2.08 2.27 -117 -118 -125 -125 0.15", "15 (6 O) 2.12 2.50 140 139 150 161 0.50", "16 (6 O) 2.11 2.32 170 169 176 195 0.41", "17 (6 O) 2.13 2.23 -73 -72 -78 -74 0.13"], "mean_size_of_C_Q_MHz": {"all": {"r²SCAN": 201, "LAK": 199, "HSE06": 212, "semicore r²SCAN": 218}, "the 7 with 5 O": {"r²SCAN": 240, "LAK": 238, "HSE06": 254, "semicore r²SCAN": 265}, "the 9 with 6 O": {"r²SCAN": 174, "LAK": 172, "HSE06": 183, "semicore r²SCAN": 186}}}, "⁷¹Ga": {"columns": "the atom (and its neighbours), its shortest and longest bonds in Å, C_Q in MHz in r²SCAN, LAK, HSE06 and semicore r²SCAN, and η in r²SCAN", "rows": ["18 (4 O) 1.85 1.89 7.5 7.5 7.8 8.2 0.50", "19 (5 O) 1.89 2.02 -23.6 -23.7 -24.5 -25.2 0.80", "20 (4 O) 1.82 1.88 -14.5 -14.3 -14.9 -16.1 0.73", "21 (4 O) 1.82 1.84 6.7 6.7 7.0 7.7 0.91", "22 (4 O) 1.84 1.88 -10.7 -10.7 -11.1 -11.8 0.82", "23 (4 O) 1.82 1.90 20.7 20.6 21.3 22.4 0.52", "24 (4 O) 1.83 1.89 13.5 13.6 14.2 15.3 0.69", "25 (4 O) 1.83 1.89 -13.3 -13.3 -14.0 -14.3 0.69", "26 (4 O) 1.80 1.88 -13.7 -13.7 -14.5 -14.3 0.83", "27 (4 O) 1.81 1.85 -13.9 -13.8 -14.4 -15.1 0.58", "28 (4 O) 1.81 1.92 26.9 26.9 27.7 29.3 0.35", "29 (5 O) 1.90 2.04 -11.5 -11.4 -11.7 -12.5 0.65", "30 (4 O) 1.80 1.92 17.2 17.3 18.2 18.4 0.70", "31 (4 O) 1.80 1.91 18.5 18.6 19.3 19.8 0.68", "32 (4 O) 1.81 1.87 -9.5 -9.6 -10.0 -10.5 0.30", "33 (4 O) 1.81 1.89 20.4 20.4 21.2 22.2 0.78", "34 (5 O) 1.87 2.15 -12.2 -12.4 -12.7 -13.7 0.57", "35 (4 O) 1.82 1.91 19.0 19.0 19.9 20.7 0.44"], "mean_size_of_C_Q_MHz": {"all": {"r²SCAN": 15.2, "LAK": 15.2, "HSE06": 15.8, "semicore r²SCAN": 16.5}, "the 15 with 4 O": {"r²SCAN": 15.1, "LAK": 15.1, "HSE06": 15.7, "semicore r²SCAN": 16.4}, "the 3 with 5 O": {"r²SCAN": 15.8, "LAK": 15.8, "HSE06": 16.3, "semicore r²SCAN": 17.2}}}, "⁶⁷Zn": {"columns": "the atom (and its neighbours), its shortest and longest bonds in Å, C_Q in MHz in r²SCAN, LAK, HSE06 and semicore r²SCAN, and η in r²SCAN", "rows": ["36 (4 O) 1.90 2.26 37.4 38.2 38.0 39.7 0.81", "37 (5 O) 2.01 2.13 23.6 24.2 23.8 24.3 0.06", "38 (4 O) 1.83 2.08 -30.1 -30.4 -31.6 -30.2 0.64", "39 (4 O) 1.92 2.02 22.5 22.9 22.9 23.0 0.33", "40 (4 O) 1.84 2.05 -29.4 -29.6 -30.7 -29.4 0.48", "41 (4 O) 1.95 2.04 17.4 17.8 17.8 18.3 0.56", "42 (3 O) 1.89 1.95 50.4 51.4 50.8 52.6 0.25", "43 (4 O) 1.92 2.09 32.1 32.7 32.4 33.4 0.70", "44 (5 O) 1.94 2.18 -11.7 -11.9 -12.3 -12.7 0.64", "45 (4 O) 1.93 2.04 14.3 14.5 14.5 14.8 0.87", "46 (4 O) 1.87 2.08 -26.8 -26.8 -28.2 -27.8 0.47", "47 (4 O) 1.94 2.16 22.0 22.4 22.4 22.7 0.15", "48 (3 O) 1.82 2.04 47.6 48.2 48.5 49.6 0.84", "49 (4 O) 1.87 2.09 -32.6 -33.0 -34.5 -34.9 0.15", "50 (4 O) 1.90 2.03 -18.9 -19.1 -19.8 -18.3 0.97", "51 (5 O) 1.92 2.33 26.1 26.8 26.6 27.9 0.90", "52 (4 O) 1.91 2.06 14.8 15.1 15.2 15.3 0.74", "53 (4 O) 1.97 2.08 -18.3 -18.7 -18.9 -19.1 0.66", "54 (4 O) 1.91 2.08 -24.6 -24.8 -25.7 -26.1 0.93", "55 (4 O) 1.95 2.06 -12.7 -12.9 -13.1 -13.1 0.37", "56 (4 O) 1.95 2.03 12.5 12.8 12.7 13.2 0.68", "57 (5 O) 1.96 2.32 -8.1 -8.3 -8.3 -9.0 0.58", "58 (4 O) 1.92 2.03 17.8 18.0 18.0 19.1 0.19", "59 (5 O) 2.00 2.25 -9.7 -10.0 -10.0 -9.5 0.74", "60 (5 O) 1.93 2.24 34.5 35.3 34.7 35.1 0.51", "61 (4 O) 1.93 2.11 18.3 18.6 18.8 -18.4 0.93", "62 (4 O) 1.95 2.17 23.6 24.1 24.3 23.6 0.58", "63 (4 O) 1.97 2.04 28.1 28.7 28.4 29.3 0.29", "64 (4 O) 1.93 2.11 -24.5 -24.8 -25.8 -26.6 0.24", "65 (4 O) 1.95 2.12 19.1 19.6 19.4 19.8 0.20", "66 (5 O) 2.01 2.24 -8.4 -8.6 -8.4 -8.5 0.89", "67 (4 O) 1.94 2.05 18.5 18.8 18.9 19.1 0.71", "68 (4 O) 1.91 2.09 26.3 26.7 26.5 27.8 0.51", "69 (5 O) 1.90 2.19 -23.6 -24.0 -24.2 -23.5 0.37", "70 (4 O) 1.93 2.04 -14.9 -15.0 -15.2 -15.5 0.82", "71 (5 O) 2.00 2.27 -12.9 -13.2 -13.4 -13.3 0.68"], "mean_size_of_C_Q_MHz": {"all": {"r²SCAN": 22.6, "LAK": 23.0, "HSE06": 23.2, "semicore r²SCAN": 23.5}, "the 25 with 4 O": {"r²SCAN": 22.3, "LAK": 22.6, "HSE06": 23.0, "semicore r²SCAN": 23.1}, "the 9 with 5 O": {"r²SCAN": 17.6, "LAK": 18.0, "HSE06": 18.0, "semicore r²SCAN": 18.2}}}, "¹⁷O": {"columns": "the atom (and its neighbours), its shortest and longest bonds in Å, C_Q in MHz in r²SCAN, LAK, HSE06 and semicore r²SCAN, and η in r²SCAN", "rows": ["72 (InGaZn2) 1.86 2.13 3.66 3.49 3.81 3.68 0.55", "73 (InGaZn2) 1.91 2.15 -3.02 -2.88 -3.18 -3.03 0.52", "74 (InGaZn2) 2.02 2.11 3.59 3.40 3.77 3.58 0.95", "75 (InGa2) 1.87 2.03 5.55 5.09 5.81 5.56 0.55", "76 (In3Zn) 1.97 2.33 1.85 1.78 1.89 1.85 0.38", "77 (GaZn3) 1.87 2.18 3.58 -3.41 3.70 3.58 1.00", "78 (InGaZn) 1.82 2.06 4.67 4.24 4.95 4.67 0.27", "79 (In2Ga) 1.84 2.22 4.12 3.82 4.36 4.13 0.33", "80 (GaZn2) 1.83 1.93 5.24 4.82 5.44 5.25 0.36", "81 (InGaZn2) 1.84 2.19 -4.12 3.90 -4.24 -4.14 0.98", "82 (InGaZn2) 1.93 2.19 2.27 2.11 2.40 2.27 0.17", "83 (InGa2Zn) 1.89 2.20 -2.46 -2.29 -2.61 -2.47 0.78", "84 (Ga2Zn) 1.84 2.02 4.52 4.17 4.75 4.52 0.95", "85 (GaZn2) 1.82 1.95 4.38 4.04 4.52 4.39 0.35", "86 (GaZn3) 1.83 2.27 -2.47 -2.34 -2.59 -2.48 0.54", "87 (InGa2) 1.87 2.16 6.09 5.72 6.31 6.11 0.53", "88 (InGaZn) 1.82 2.29 5.44 5.04 5.64 5.45 0.34", "89 (InGaZn2) 1.95 2.16 -2.15 -2.07 -2.25 -2.16 0.62", "90 (GaZn3) 1.86 2.19 -2.97 2.79 -3.13 -2.98 0.98", "91 (In2Zn2) 1.94 2.07 -1.50 -1.35 -1.65 -1.48 0.73", "92 (In2Zn2) 2.01 2.31 -3.02 -2.94 -3.08 -3.00 0.96", "93 (InGaZn2) 1.82 2.27 3.19 3.05 3.29 3.19 0.87", "94 (InGaZn2) 1.85 2.32 -2.98 -2.77 -3.18 -2.99 0.97", "95 (In2Zn2) 1.95 2.37 -1.94 -1.84 -2.00 -1.92 0.96", "96 (Ga2Zn) 1.84 1.96 5.56 5.26 5.71 5.57 0.43", "97 (InZn2) 1.91 2.14 2.82 2.53 2.98 2.81 0.57", "98 (In2Zn) 2.03 2.08 5.26 4.84 5.52 5.25 0.41", "99 (In3Zn) 2.00 2.31 -3.30 -3.09 -3.49 -3.27 0.63", "100 (InZn3) 2.01 2.11 -3.26 -3.14 -3.44 -3.24 0.42", "101 (InGaZn2) 1.82 2.24 3.35 3.13 3.49 3.36 0.59", "102 (In2Zn2) 2.03 2.20 -1.68 1.57 -1.85 -1.68 0.99", "103 (In2Zn2) 1.92 2.16 2.14 1.90 2.31 2.13 0.55", "104 (InZn2) 1.83 2.04 2.91 2.66 3.04 2.91 0.71", "105 (InGaZn) 1.89 2.03 4.23 3.88 4.46 4.23 0.37", "106 (In2Ga) 1.83 2.16 -4.29 -4.04 -4.47 -4.30 0.92", "107 (InZn2) 1.92 2.11 -1.50 -1.35 -1.62 -1.51 0.32", "108 (GaZn2) 1.80 1.93 4.60 4.31 4.78 4.60 0.10", "109 (GaZn2) 1.88 2.08 4.46 4.16 4.62 4.45 0.32", "110 (InZn3) 1.94 2.14 -1.46 -1.40 -1.43 -1.45 0.60", "111 (In3Zn) 1.98 2.30 3.35 3.09 3.57 3.35 0.54", "112 (In2Zn2) 2.03 2.32 2.13 -2.00 2.30 2.13 0.98", "113 (InGaZn) 1.84 2.25 3.71 3.38 3.91 3.72 0.79", "114 (GaZn3) 1.90 2.04 -3.20 -3.08 -3.30 -3.20 0.85", "115 (In3Zn) 1.97 2.22 -2.98 -2.81 -3.17 -2.96 0.55", "116 (Ga2Zn) 1.84 2.01 3.84 3.65 3.95 3.84 0.28", "117 (Ga2Zn) 1.86 1.92 3.56 3.30 3.74 3.57 0.74", "118 (InGaZn2) 1.91 2.15 2.45 2.28 2.60 2.45 0.76", "119 (In2Ga) 1.90 2.09 5.18 4.76 5.44 5.19 0.56", "120 (InGa2) 1.83 2.11 6.14 5.78 6.36 6.16 0.50", "121 (InGaZn) 1.91 2.17 -2.14 -2.09 -2.21 -2.14 0.90", "122 (InGaZn2) 1.89 2.18 1.90 1.85 1.94 1.89 0.34", "123 (In2Zn2) 2.00 2.26 4.21 3.93 4.40 4.21 0.55", "124 (InZn3) 1.90 2.07 -3.51 -3.22 -3.72 -3.50 0.69", "125 (InGa3) 1.82 2.50 -3.35 -3.18 -3.48 -3.36 0.68", "126 (InZn3) 1.94 2.08 -2.24 -2.14 -2.41 -2.25 0.84", "127 (InZn3) 1.95 2.11 -2.79 -2.71 -2.84 -2.78 0.27", "128 (InGa2Zn) 1.89 2.44 5.27 4.93 5.49 5.27 0.23", "129 (In2Zn2) 1.95 2.27 2.54 2.39 2.70 2.53 0.36", "130 (InGaZn) 1.85 2.09 5.41 4.93 5.65 5.41 0.19", "131 (InGaZn) 1.84 2.08 4.01 3.71 4.18 4.00 0.05", "132 (InGaZn) 1.82 2.11 5.03 4.60 5.30 5.04 0.26", "133 (In2Zn2) 2.02 2.23 -1.85 -1.84 -1.91 -1.84 0.98", "134 (InZn3) 1.94 2.21 1.60 1.57 1.55 1.59 0.53", "135 (InGa2Zn) 1.88 2.11 3.21 3.03 3.37 3.21 0.35", "136 (InGaZn2) 1.90 2.25 3.10 2.91 3.28 3.11 0.88", "137 (InGaZn2) 1.88 2.33 -2.92 -2.75 -3.10 -2.94 0.23", "138 (In2GaZn) 1.81 2.35 -3.66 -3.44 -3.79 -3.67 0.18", "139 (GaZn3) 1.88 2.15 2.62 2.50 2.66 2.61 0.18", "140 (InZn3) 2.00 2.08 -1.07 -0.95 -1.22 -1.07 0.55", "141 (InZn2) 1.82 2.05 5.09 4.79 5.26 5.08 0.50", "142 (GaZn2) 1.83 1.94 4.91 4.60 5.09 4.91 0.58", "143 (GaZn2) 1.80 1.95 5.01 4.72 5.15 5.00 0.30", "144 (In3Zn) 2.03 2.33 -3.41 -3.16 -3.62 -3.40 0.75", "145 (In2Zn2) 1.86 2.17 1.84 1.79 1.91 1.84 0.51", "146 (InGaZn2) 1.87 2.17 2.38 2.23 2.50 2.38 0.41", "147 (GaZn2) 1.89 1.95 4.86 4.49 5.06 4.86 0.71", "148 (InGaZn2) 1.89 2.32 2.79 2.66 2.88 2.79 0.64", "149 (In2Ga) 1.85 2.20 5.02 4.77 5.21 5.03 0.29", "150 (InZn3) 1.90 2.22 4.36 4.16 4.51 4.37 0.46", "151 (Ga2Zn) 1.81 2.12 -4.68 -4.37 -4.90 -4.71 0.44", "152 (GaZn2) 1.83 1.95 4.98 4.61 5.19 4.98 0.32", "153 (InGaZn) 1.80 2.14 5.68 5.25 5.90 5.69 0.34", "154 (InGaZn) 1.86 2.19 -3.14 -2.90 -3.34 -3.15 0.91", "155 (Ga2Zn) 1.81 1.91 5.90 5.50 6.11 5.92 0.18", "156 (InGaZn) 1.81 2.12 3.67 3.39 3.86 3.69 0.79", "157 (In2GaZn) 1.86 2.28 -4.03 -3.81 -4.26 -4.03 0.69", "158 (InZn3) 1.90 2.24 3.26 2.99 3.45 3.27 0.36", "159 (Ga2Zn2) 1.84 2.24 -3.11 -2.96 -3.26 -3.12 0.86", "160 (GaZn3) 1.82 2.22 -2.62 -2.45 -2.78 -2.63 0.39", "161 (In2Zn2) 1.91 2.32 -2.49 -2.26 -2.70 -2.49 0.70"], "mean_size_of_C_Q_MHz": {"all": {"r²SCAN": 3.53, "LAK": 3.3, "HSE06": 3.69, "semicore r²SCAN": 3.53}, "the 37 with 3 metals": {"r²SCAN": 4.53, "LAK": 4.2, "HSE06": 4.72, "semicore r²SCAN": 4.54}, "the 53 with 4 metals": {"r²SCAN": 2.83, "LAK": 2.67, "HSE06": 2.97, "semicore r²SCAN": 2.83}}}, "run_times": ["r²SCAN ground state, with core levels and field gradients, in VASP (162 atoms): 636 s on 16 vCPUs (Intel Xeon).", "LAK ground state, with core levels and field gradients, in VASP (162 atoms): 774 s on 16 vCPUs (AMD EPYC).", "HSE06 ground state, with core levels and field gradients, in VASP (162 atoms): 2,949 s on 16 vCPUs (AMD EPYC).", "semicore r²SCAN ground state, with core levels and field gradients, in VASP (162 atoms): 3,445 s on 16 vCPUs (AMD EPYC)."]}